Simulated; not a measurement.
{"formula": "YTiS3", "space_group": "P2_1/c", "property": "Bader charges", "method": {"name": "r²SCAN, with Bader's analysis of the density", "program": "our DFT code", "known_error": "In our tests on over 100 crystals, our DFT code's and VASP's mean charges of an element differed by 0.01 e in the median, and by about 0.3 e at most, in perchlorates, where our DFT code's match a calculation with all the electrons."}, "notes": ["Sites are numbered by element in the order of the structure's list, and are given only where an element's atoms differ by 0.05 e or more.", "A Bader charge is not an oxidation state: in a salt it's usually smaller, and in an alloy it also counts how the atoms share the space.", "Our own script averages the atoms' charges, and gives any maximum of the density on a bond between two like atoms of a non-metal or metalloid to those atoms.", "Electrons between the atoms, as in an electride, count as an atom's unless the density has a maximum there.", "The remaining notes are on the crystal's structure and ground state.", "r²SCAN can give a metal moments that are too large, or that the real one lacks, and can choose the wrong order."], "caution": "The crystal's structure or ground state is in some doubt; see the notes after the results.", "values": {"mean_charges_e": {"Y": 2.03, "Ti": 1.71, "S": -1.24}, "charges_of_unlike_sites_e": {"S1": -1.29, "S2": -1.19, "S3": -1.25, "S4": -1.24, "S5": -1.22, "S6": -1.28}, "mean_basin_volumes_Å3": {"Y": 14.4, "Ti": 9.4, "S": 23.5}}, "structure": {"cell": {"a": 7.344, "b": 13.02, "c": 10.78, "beta": 132.94}, "sites": [["Y", "4e", 0.0434, 0.1762, 0.4172], ["Y", "4e", 0.45, 0.6716, 0.0737], ["Ti", "4e", 0.2282, 0.0432, 0.855], ["Ti", "4e", 0.2927, 0.5444, 0.6548], ["S", "4e", 0.0708, 0.2093, 0.6949], ["S", "4e", 0.1349, 0.1153, 0.0153], ["S", "4e", 0.2182, 0.016, 0.3428], ["S", "4e", 0.2805, 0.5187, 0.1582], ["S", "4e", 0.3605, 0.6201, 0.4835], ["S", "4e", 0.4341, 0.7109, 0.806]], "relaxed_in": "r²SCAN", "starting_structure": "a calculated one from the Alexandria database"}, "ground_state": {"method": "r²SCAN", "program": "our DFT code", "energy_above_hull_meV_per_atom": 86, "magnetic_order": "antiferromagnetic"}, "notes_on_the_results": {"notes": ["The remaining notes are on the crystal's structure and ground state.", "The crystal's relaxation began in space group Pnma with 20 atoms in the primitive cell, and didn't keep that symmetry.", "Against the structure on which the magnetic orders were first compared, the lowest one's relaxation shifts atoms by up to 0.11 Å.", "The ground state's bands, in r²SCAN, touch or overlap only slightly, and that functional can close a real gap."]}, "run_times": {"this_property": ["Our DFT code, r²SCAN single point with Bader charges (80 atoms, 72 k-points, spin-polarised): 11 min on 16 vCPUs (Intel Xeon)."]}}